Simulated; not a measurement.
{"formula": "TiMo15", "space_group": "Cmmm", "property": "optical response and colour of a metal", "method": {"name": "r²SCAN", "program": "dft", "known_error": "In our tests on 21 metals, its reflectance near 633 nm missed the measured one by 4 percentage points in the median, but by 19 to 28 in copper, TiN and AuAl₂, and in an earlier test by 38 in VN."}, "notes": ["The spectrum is that of independent particles, without local fields or spin–orbit coupling. The free electrons' damping isn't calculated, but taken as 0.1 eV. The transitions between bands are smeared by 0.1 eV, and their lifetimes, which would smooth peaks and dips, are left out.", "A reflectance is a flat surface's at normal incidence, and the colour is that of its mirror reflection in daylight. They and ε are means over polarisations. The film is free-standing and has that mean ε, and the sunlight is AM1.5G. The sphere is far smaller than the wavelength, and a value for a range is a mean over photon energy.", "The lowest plasmon is taken as the first energy at which ε₁ rises through zero with an ε₂ under 2, or under 5 if that zero is sharp. The strongest peak of energy loss can lie far higher. Over 8 eV ε₁ often grazes zero, so the plasmon can be many eV wide, and another zero could have counted. Its energy hasn't been tested against measurement."], "structure": {"cell": {"a": 6.297, "b": 8.909, "c": 8.909}, "sites": [["Ti", "2a", 0, 0, 0], ["Mo", "2b", 0.5, 0, 0], ["Mo", "2c", 0.5, 0, 0.5], ["Mo", "2d", 0, 0, 0.5], ["Mo", "4e", 0.25, 0.25, 0], ["Mo", "4f", 0.25, 0.25, 0.5], ["Mo", "8n", 0, 0.2488, 0.2493], ["Mo", "8o", 0.2506, 0, 0.2516]], "relaxed_in": "r²SCAN", "starting_structure": "a guess, made by putting other elements into another crystal's structure, and relaxing or resizing it with learned potentials"}, "values": {"unscreened_plasma_energy_of_free_electrons_eV": 7.43, "least_unscreened_plasma_energy_over_polarisations_eV": 7.2, "polarisation_of_plasmon_and_onset": "none, as they are those of the mean ε", "lowest_plasmon_eV": 11.16, "interband_onset_eV": null, "reflectance_percent": {"450 nm": 59, "550 nm": 60, "633 nm": 61, "650 nm": 61}, "permittivity_at_633_nm": {"ε1": -0.72, "ε2": 32}, "interband_ε2": {"0.5 eV": 46, "0.75 eV": 33, "1 eV": 31, "1.25 eV": 32, "1.5 eV": 31, "2 eV": 30, "3 eV": 24, "5 eV": 19}, "plasmonic_quality_−ε1/ε2_at_633_nm": 0.02, "colour_CIELAB": {"L*": 82, "a*": 0, "b*": 1, "C*": 1}, "sunlight_absorbed_by_an_opaque_piece_percent": 33, "daylight_through_a_10_nm_film_percent": 14, "width_of_hyperbolic_range_eV": 0.0, "absorption_of_a_small_sphere_in_water_um2_per_um3": {"400 to 700 nm": 9.4, "700 to 1350 nm": 4.0}, "mean_interband_ε2_from_800_to_2500_nm": 33}, "ground_state": {"method": "r²SCAN", "program": "dft", "energy_above_hull_meV_per_atom": 0, "magnetic_order": "none"}, "notes_on_the_results": {"notes": ["The free electrons' plasma energy is 7.43 eV (7.6 along a, 7.5 along b and 7.2 along c). The mean ε₁ first rises through zero at 2.21 eV, but with an ε₂ of 30 that is too damped to count as a plasmon. The lowest zero that is sharp, or has little loss, is the plasmon at 11.16 eV.", "The mean ε₂ of the transitions between bands is already over 1 at 0.3 eV, the lowest energy that is looked at, so no onset is given. A clear window, in which it stays under 1 just above the plasmon, is looked for only where the plasmon lies under 5 eV.", "The absorption of a small sphere of it in water has no strong, clear peak between 0.5 and 5 eV, but rises to 21 μm² per μm³ by 5 eV. The sphere's plasmon needs ε₁ near −3.5 and a small ε₂.", "From 3.12 eV to 3.39 eV, ε₁ is negative for one polarisation and positive for another, and that is the widest of several such stretches. But to count as hyperbolic it has to be larger in size than ε₂ in both, and no such range is 0.05 eV wide. Within that stretch it comes nearest at 3.27 eV, where ε is −0.50 + 23i along a, 0.49 + 23i along b and 0.51 + 23i along c."]}, "run_times": {"this_property": ["r²SCAN single point with independent-particle optics (16 atoms, 256 k-points, 273 bands, k·p interpolation between the k-points): 8.4 min on 4 vCPUs (AMD EPYC)."]}}